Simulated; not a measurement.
{"formula": "Sr2SnO4", "space_group": "Pbam", "property": "effective masses", "method": {"name": "r²SCAN without spin–orbit coupling or phonons, as the bare bands' conductivity masses, averaged over each edge's carriers at 300 K", "program": "The DFT code and BoltzTraP2 26.3.1", "known_error": "We have no test on bands as narrow as its holes', whose masses depend strongly on the functional, and whose real carriers often hop as small polarons, while in our tests the electrons' masses of 12 semiconductors were 8% off HSE06's."}, "notes": ["A carrier's mass is the harmonic mean over directions.", "The distance to the next band is the least at one k-point, among the states within 0.1 eV of the edge.", "Coordinates of k are in the reciprocal axes of the conventional cell.", "The remaining notes are on the crystal's structure and ground state.", "The gap in r²SCAN is typically 20 to 30% too narrow, by our tests."], "structure": {"cell": {"a": 6.088, "b": 10.101, "c": 3.371}, "sites": [["Sr", "4g", 0.0705, 0.3199, 0], ["Sn", "2b", 0, 0, 0.5], ["O", "4g", 0.2133, 0.0499, 0], ["O", "4h", 0.1289, 0.8154, 0.5]], "relaxed_in": "r²SCAN", "starting_structure": "a calculated one from the Alexandria database"}, "values": {"electron_mass_mₑ": 0.38, "electron_masses_by_direction_mₑ": {"along c": 0.3, "along a": 0.43, "along b": 0.46}, "electron_density_of_states_mass_mₑ": 0.38, "effective_density_of_conduction_states_at_300_K_per_cm3": 6e+18, "conduction_bottom_at": "Γ", "distance_to_the_next_conduction_band_eV": 1.22, "hole_mass_mₑ": 4.8, "hole_masses_by_direction_mₑ": {"along a": 2.4, "along c": 6.7, "along b": 17}, "hole_density_of_states_mass_mₑ": 6.1, "effective_density_of_valence_states_at_300_K_per_cm3": 3.8e+20, "valence_top_at": "zone-boundary point k = (0, 0, 0.5)", "distance_to_the_next_valence_band_eV": 0.0}, "ground_state": {"method": "r²SCAN", "program": "dft", "energy_above_hull_meV_per_atom": 36, "magnetic_order": "none"}, "notes_on_the_results": {"notes": ["The remaining notes are on the crystal's structure and ground state.", "The crystal lies 36 meV per atom above another structure of this formula, one from the Materials Project in space group P4_2/ncm."]}, "run_times": {"this_property": ["r²SCAN single point with band energies (14 atoms, 48 k-points, bands at 54 k-points): 18 s on 4 vCPUs (AMD EPYC).", "r²SCAN single point with band energies, 5 runs (14 atoms, 48 k-points): from 9 s (bands at 83 k-points) to 15 s (bands at 320 k-points) on 16 vCPUs (AMD EPYC), summing to 54 s.", "BoltzTraP2, band interpolation and Boltzmann transport (14 atoms, 9 bands, 502 irreducible k-points): 17 s on 4 vCPUs (AMD EPYC).", "Together these used 17 vCPU-minutes."]}}